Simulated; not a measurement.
{"formula": "LiSr2CeSe4", "space_group": "P2/m", "property": "relaxed structure and formation energy", "method": {"name": "r²SCAN+rVV10", "program": "dft"}, "notes": ["A learned potential took the relaxation's first steps, and DFT finished it. No distortion of lower symmetry was looked for, except any that an order of spins or orbitals brings, so the crystal may be unstable against one.", "The hull is built from a list of measured and predicted phases of these elements, in the same method. Most of those were relaxed by a learned potential and then loosely by DFT, which in a few left the potential's cell as it was.", "A label such as Sr1 counts that element's sites, in the structure's order.", "The formation energy is relative to bcc Li, fcc Sr (ferromagnetic in r²SCAN+rVV10, unlike the real metal; the moments lower that metal by about 8 meV per Sr atom), fcc Ce and trigonal Se.", "Our list of phases has no other structure of this formula, so none was compared.", "r²SCAN leaves the 4f electron of trivalent Ce at the Fermi level, which can make an insulator a metal. A partly filled 4f shell has several states in r²SCAN, and a calculation can end in one that is up to 0.1 eV per atom above the lowest.", "Its gap is called direct or indirect in the zone of the magnetic cell, which is twice as large as the crystal's primitive cell and folds its bands.", "Beside the open 4f shell of trivalent Ce, Eu or Yb, the gap in r²SCAN+rVV10 usually opens at the 4f levels, and was 4 to 8 times too narrow in our tests on five oxides.", "r²SCAN+rVV10 can choose the wrong magnetic order, or give one to a crystal that really has none.", "The moment on Ce is the spin alone, without the orbital moment, which opposes the spin and is usually larger."], "caution": "Some of these results are doubtful; see the notes after them.", "values": {"formation_energy_eV_per_atom": -2.11, "energy_above_hull_meV_per_atom": 50, "cohesive_energy_eV_per_atom": 4.69, "band_gap_eV": 0.63, "gap_is_direct": false, "least_direct_gap_eV": 0.69, "density_g_per_cm3": 4.73, "volume_Å3_per_atom": 27.99, "magnetic_order": "antiferromagnetic", "kind_of_order_is_decided_in_this_method": false, "net_moment_μB_per_formula_unit": 0.0, "dimensions_of_bonding": 3, "is_polar": false, "nearest_neighbours_Å": {"Li–Se": 2.93, "Ce–Se": 2.94, "Sr–Se": 3.08}, "neighbours": {"Li": "6 Se (2 at 2.93 and 4 at 3.01 Å) [LiSe₆ octahedron]", "Sr1": "6 Se (2 at 3.08 and 4 at 3.10 Å) [SrSe₆ octahedron]", "Sr2": "6 Se (2 at 3.09 and 4 at 3.10 Å) [SrSe₆ octahedron]", "Ce": "6 Se (2 at 2.94 and 4 at 3.00 Å) [CeSe₆ octahedron]", "Se1": "1 Li at 2.93 Å, 2 Ce at 3.00 Å and 3 Sr (1 at 3.09 and 2 at 3.10 Å)", "Se2": "1 Ce at 2.94 Å, 2 Li at 3.01 Å and 3 Sr (1 at 3.08 and 2 at 3.10 Å)"}, "lowest_mixture_of_other_formulas": [{"formula": "SrCe2Se4", "space_group": "I-42d", "share_of_atoms": 0.438, "formation_energy_eV_per_atom": -2.281, "structure_is_from": "the Materials Project"}, {"formula": "SrSe", "space_group": "Fm-3m", "share_of_atoms": 0.375, "formation_energy_eV_per_atom": -2.388, "structure_is_from": "the Materials Project"}, {"formula": "Li2Se", "space_group": "Fm-3m", "share_of_atoms": 0.188, "formation_energy_eV_per_atom": -1.42, "structure_is_from": "the Materials Project"}], "energy_above_that_mixture_meV_per_atom": 50}, "structure": {"cell": {"a": 7.357, "b": 4.334, "c": 7.426, "beta": 108.96}, "sites": [["Li", "1a", 0, 0, 0], ["Sr", "1f", 0, 0.5, 0.5], ["Sr", "1g", 0.5, 0, 0.5], ["Ce", "1e", 0.5, 0.5, 0], ["Se", "2m", 0.2514, 0, 0.7647], ["Se", "2n", 0.2482, 0.5, 0.237]], "relaxed_in": "r²SCAN+rVV10", "before_relaxation": {"source": "a calculated one from the Alexandria database", "space_group": "P2/m", "cell": {"a": 7.404, "b": 4.355, "c": 7.461, "beta": 108.99}, "sites": [["Li", "1a", 0, 0, 0], ["Sr", "1f", 0, 0.5, 0.5], ["Sr", "1g", 0.5, 0, 0.5], ["Ce", "1e", 0.5, 0.5, 0], ["Se", "2m", 0.2529, 0, 0.7663], ["Se", "2n", 0.2486, 0.5, 0.2346]]}}, "notes_on_the_results": {"notes": ["Through its 6 Se, Li shares edges with 2 Li, 6 Sr and 4 Ce, and corners with 6 Sr. Through its 6 Se, Sr1 shares edges with 4 Li, 6 Sr and 2 Ce, and corners with 6 Ce. Through its 6 Se, Sr2 shares edges with 2 Li, 6 Sr and 4 Ce, and corners with 6 Li. Through its 6 Se, Ce shares edges with 4 Li, 6 Sr and 2 Ce, and corners with 6 Sr.", "The magnetic order is undecided, since the states that were compared may fill their orbitals differently."], "on_the_method": {"known_error": "On compounds with a large volume per atom in our tests, it missed measured formation enthalpies by 0.06 eV per atom and volumes by 1.7% on average. Its competing phases and elements may have used any of our builds. Put on one zero, their energies agreed within 0.13 meV per atom in nine of ten, but about one magnetic run in fifty ended in another state."}}, "run_times": {"relaxation_and_ground_state": ["The learned potential PET-MAD, first guess at the structure, which DFT may not use (8 atoms): 13 s on 4 vCPUs (Intel Xeon).", "r²SCAN+rVV10 single point, 6 runs (8 atoms, spin-polarised): from 50 s (48 k-points, light settings) to 2.2 min (72 k-points, light settings) on 4 vCPUs (Intel Xeon), summing to 8.2 min.", "r²SCAN+rVV10 single point, 10 runs (spin-polarised): from 22 s (16 atoms, 24 k-points, light settings) to 1.7 min (8 atoms, 256 k-points) on 16 vCPUs (Intel Xeon), summing to 7.9 min.", "r²SCAN+rVV10 relaxation, 2 runs (8 atoms, spin-polarised): 1.8 min (80 k-points, 5 steps) and 2.0 min (168 k-points, 4 steps) on 16 vCPUs (Intel Xeon).", "r²SCAN+rVV10 single point (8 atoms, 54 k-points, light settings): 11 s on 4 vCPUs (Intel Xeon).", "r²SCAN+rVV10 single point with band energies, 2 runs (16 atoms, 100 k-points, spin-polarised): 2.3 min (bands at 21 k-points) and 2.9 min (bands at 113 k-points) on 16 vCPUs (Intel Xeon).", "Together these used 5.1 vCPU-hours."]}}